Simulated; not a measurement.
{"step": "MoO2Cl2* → MoO2Cl* + Cl*", "face": "Mo(110)", "about": "Part of a network of reactions for the thermal atomic layer deposition of Mo on itself. The slab was cut from the crystal at rev-vdW-DF2's lattice (a = 3.149 Å), and is 6.7 Å thick, with its lowest 50% of atoms held. In rev-vdW-DF2's tests of this slab with Cl, CO and an adatom, a finer k-mesh than the energies' moved an energy of adsorption by up to 0.03 eV (1.5%), a wider cell (where the site was the same) by 0.02 eV (0.8%), and more held layers by 0.02 eV (0.9%), where the percentages are of those energies' mean size. ", "method": "Plane-wave PAW DFT in our DFT code. rev-vdW-DF2 made the structures and vibrations, from starts that learned potentials proposed, and r²SCAN+rVV10, optB88-vdW and RPBE are single points on those structures. optB88-vdW is close kin to rev-vdW-DF2, so their agreement shows little, and RPBE has no dispersion, so it binds large fragments too weakly. A star marks what is adsorbed. Each fragment is alone in its cell on a clean face, where a film that grows is crowded and rough. Energies are electronic, with no zero-point energy unless they say so. The slab is Mo64, with its lowest 32 atoms held, in a cell of 1.12 nm² by 22.5 Å, with a dipole correction. Its k-mesh is 2×2 shifted for structures and 3×3 for energies, which are extrapolated from a Gaussian smearing of 0.2 eV. Each energy had a search for lower electronic states. rev-vdW-DF2's also tested for a magnet, and the other methods have spin only where it found one. Wavenumbers are with the slab held still, so by the reduced mass the stretch of a bond to one of its atoms is too low, by up to about half where that atom is much the lighter. Reactants and products are each at their lowest found, and apart, from runs that aren't among those timed here. For a metal complex that any cycle doses, a whole silane, H2, O2, O3 and N2O, that is only among the forms in which it lands from the gas. Free molecules and solids were relaxed in rev-vdW-DF2 too, in cells and meshes of their own, and each method has one cutoff for them and the slab. Atoms count as bonded within 1.22 times the sum of their covalent radii plus 0.1 Å, and hollows of different stacking aren't told apart.", "search": "The learned potential PET-MAD began 54 scans and 120 guesses with the bonds half made, and refined the lowest, which it also tried at 72 other places. Another learned potential climbed from 32 copies of the lowest tops. DFT tried 4 of the lowest paths, and a lower one may exist. Moves between sites and conformers are taken to be faster than the step. One calculator jumped between all these structures, which is the likely cause of any warning on its trajectory's energy. This is a second and harder search, whose top is given in place of the first one's.", "known_errors": ["Against 15 barriers of small molecules on Ru, Rh, Ir and NiAl, derived from measurements (three are those of functionals that match molecular beams, one of them RPBE), the mean absolute error was 0.41 eV (46% of the mean size) in rev-vdW-DF2, 0.50 (55%) in r²SCAN+rVV10, 0.35 (39%) in optB88-vdW and 0.16 (18%) in RPBE. On average rev-vdW-DF2 put the 7 from the gas 0.56 eV (77%) too low, the 5 splittings on the surface 0.29 eV (31%) too low and the 3 recombinations 0.28 eV (22%) too high. In rev-vdW-DF2, 29 differences between them of over 0.2 eV (0.87 on average) were 58% off, and 86% had the right sign. So rev-vdW-DF2 missed our pass mark (0.2 eV and 25%, with differences under 50% off and 85% right in sign). RPBE met it. Trends between faces are barely tested. No measured case had a halogen, a precursor or a large ligand, or was on Mo or a silicide.", "In all 26 whole reactions that were checked against tabulated enthalpies (of metal halides, carbonyls and RuO₄), all four methods put the way from the gaseous precursor to the film too far uphill, by a mean 1.6 to 1.9 eV a molecule (47% to 57% of the mean size). Their spread doesn't show this error, and how it's shared among the steps is unknown.", "A random 162 steps were searched again on PET-MAD alone, about three times as hard and from another seed. In rev-vdW-DF2 its top was over 0.1 eV lower (about 14% of a typical barrier) in 24, and that much higher in 11. Only 10 of the lower ones were converged saddles that lead to the products, and those were at most 0.5 eV lower.", "As a test of the program alone, VASP made r²SCAN+rVV10 single points on the same structures for 1099 steps of smaller fragments without spin. Its barriers differed from our DFT code's by a mean 0.004 eV (0.6% of their mean size), and by at most 0.03."], "outcome": "The top is a saddle that was converged on DFT's forces, with a negative curvature along its mode. DFT relaxations from its two sides gave the structures before and after it. Those could stop at 0.05 eV/Å, so either may be a shelf and no true minimum.", "top_above_the_free_molecule_eV": {"rev-vdW-DF2": -4.68, "r²SCAN+rVV10": -5.19, "optB88-vdW": -4.69, "RPBE": -2.68, "range": "2.51 eV, 58% of their mean size (0.51 eV without RPBE)", "signs": "agree"}, "reaction_energy_eV": {"rev-vdW-DF2": -0.38, "r²SCAN+rVV10": -0.42, "optB88-vdW": -0.4, "RPBE": -0.48, "range": "0.10 eV, 24% of their mean size (0.04 eV without RPBE)", "signs": "agree"}, "in_rev-vdW-DF2": {"apart": {"MoO2Cl2*": "Mo to 4 Mo; Cl to 3 Mo; Cl to 2 Mo; O to 3 Mo; O to 2 Mo", "MoO2Cl*": "Mo to 4 Mo; Cl to 1 Mo; O to 3 Mo (×2)", "Cl*": "Cl to 3 Mo"}, "along_the_path": {"before": {"eV_against_the_top_on_the_structures_mesh": -0.06, "parting_Mo1–Cl2_Å": 2.82, "bonded": "Mo to 4 Mo; Cl to 2 Mo; Cl to 1 Mo; O to 3 Mo; O to 2 Mo"}, "top": {"eV_against_the_top_on_the_structures_mesh": 0.0, "parting_Mo1–Cl2_Å": 3.44, "bonded": "Mo to 4 Mo; Cl to 2 Mo; Cl to 1 Mo; O to 3 Mo; O to 2 Mo"}, "after": {"eV_against_the_top_on_the_structures_mesh": -0.25, "parting_Mo1–Cl2_Å": 4.44, "bonded": "Mo to 4 Mo; Cl to 3 Mo; Cl to 1 Mo; O to 3 Mo; O to 2 Mo"}}, "at_the_top": {"bonds_to_the_slab_Å": {"Mo1–Mo(s)": [2.29, 2.68, 3.16, 3.21], "Cl2–Mo(s)": [2.51, 2.52], "Cl3–Mo(s)": [2.58], "O4–Mo(s)": [2.1, 2.16, 2.18], "O5–Mo(s)": [2.08, 2.1]}, "own_bonds_Å": {"Mo1–Cl3": 2.45, "Mo1–O4": 2.19, "Mo1–O5": 1.98}, "bader_charge_e": -2.37, "bader_charges_e": {"Mo1": 1.01, "Cl2": -0.61, "Cl3": -0.59, "O4": -1.13, "O5": -1.04}, "work_function_eV": {"clean": 4.84, "with_it": 4.75}, "d_band_centre_of_the_bonded_atoms_when_clean_eV": -0.21, "largest_move_of_a_slab_atom_Å": 0.19, "wavenumbers_cm-1": "70i 66 91 118 147 160 221 239 263 290 295 367 401 417 509", "structure_Å": "Mo1 0.00 0.00 1.91; Cl2 -0.26 -3.43 2.14; Cl3 2.24 -0.67 2.63; O4 -2.01 0.73 1.41; O5 0.69 1.83 1.66; Mo(s) -2.45 -0.85 0.10; Mo(s) -0.70 1.84 0.09; Mo(s) 0.28 -0.98 -0.14; Mo(s) 2.04 1.68 0.09; Mo(s) -1.66 -3.39 0.06; Mo(s) 1.17 -3.54 0.07; Mo(s) 3.00 -0.93 0.18; Mo(s) -3.42 1.73 0.09"}}, "doubts": ["Some of these results are doubtful; see the notes after them."], "notes_on_the_results": {"doubts": ["On PET-MAD the molecule broke as it landed in 51 of 64 tries, so it probably also has a faster way to split than this one."]}, "run_times": ["a search for a fragment's poses with the learned potential PET-MAD (69 atoms): 1,498 s on 16 vCPUs (AMD EPYC).", "a search for a step's saddles with the learned potential PET-MAD (69 atoms): 851 s on 16 vCPUs (AMD EPYC).", "rev-vdW-DF2 search for a saddle and its ends in our DFT code, with the learned potential PET-MAD choosing the steps, 2 runs (69 atoms): 915 to 960 s each on 16 vCPUs (AMD EPYC, Intel Xeon).", "rev-vdW-DF2 relaxation of a slab in our DFT code (64 atoms): 29 s on 16 vCPUs (AMD EPYC).", "rev-vdW-DF2 single point on a slab in our DFT code, with a search for lower electronic states, 3 runs (64 to 69 atoms): 19 to 505 s each on 16 vCPUs (AMD EPYC).", "r²SCAN+rVV10 single point on a slab in our DFT code, with a search for lower electronic states, 2 runs (64 to 69 atoms): 120 to 123 s each on 16 vCPUs (AMD EPYC).", "optB88-vdW single point on a slab in our DFT code, with a search for lower electronic states, 2 runs (64 to 69 atoms): 37 to 43 s each on 16 vCPUs (AMD EPYC).", "RPBE single point on a slab in our DFT code, with a search for lower electronic states, 2 runs (64 to 69 atoms): 32 to 34 s each on 16 vCPUs (AMD EPYC).", "searches for saddles and their ends with a learned potential, and not DFT (69 atoms): 10 s on one shared H100.", "rev-vdW-DF2 force constants of an adsorbate by finite differences in our DFT code (69 atoms): 309 s on 16 vCPUs (AMD EPYC)."]}